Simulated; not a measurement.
{"formula": "Cu3PSe4", "space_group": "Pmn2_1", "property": "surface energy and band edges", "of": {"face": "(1 0 0)", "terminations": ["Cu2Se2, with CuPSe2 at 1.92 Å beneath it as cut", "CuPSe2, with Cu2Se2 at 1.92 Å beneath it as cut"]}, "method": {"name": "r²SCAN on a slab, with HSE06 for the band edges that are marked so", "program": "dft", "known_error": "In our tests on ten faces, ionisation energies were on average 0.4 eV off in HSE06 and 0.8 in r²SCAN, and up to 1.1 and 1.7 too low (MgO), and seven faces' affinities 0.3 and 0.4 eV off on average, and up to 0.9 and 1.2; the surface energy is untested."}, "notes": ["The band edges given are the crystal's own.", "Broken P–Se bonds may be left dangling, and a face that rebonds can have a far lower energy and other band edges.", "The surface stress is rough: in our test on one face of a metal, it went from 0.8 to 1.9 N/m with the mesh and the thickness.", "The cut breaks 7.1 Cu–Se (2.38 to 2.44 Å) and 2.4 P–Se (2.29 Å) bonds per nm², for the two new faces together.", "The slab's two sides differ, so its energy and stress are their means, and any pair of numbers is in the order of the terminations.", "The slab is bare and stoichiometric. A learned potential (PET-OMat) chose its cut and starting positions, from which r²SCAN relaxed it, with its middle held. A reconstruction may have been missed.", "The remaining notes are on the crystal's structure and ground state.", "r²SCAN puts Cu's and Ag's filled d levels too high, so such a compound's gap is typically 0.6 to 1.1 eV too narrow, and can close."], "caution": "Some of these results are doubtful; see the notes after them.", "structure": {"cell": {"a": 7.675, "b": 6.668, "c": 6.377}, "sites": [["Cu", "2a", 0, 0.1539, 0], ["Cu", "4b", 0.2465, 0.3242, 0.4897], ["P", "2a", 0, 0.8275, 0.4989], ["Se", "2a", 0, 0.1453, 0.623], ["Se", "2a", 0, 0.8214, 0.1423], ["Se", "4b", 0.2427, 0.6639, 0.6168]], "relaxed_in": "r²SCAN", "starting_structure": "a measured one from the Crystallography Open Database", "slab": {"atoms": 48, "thickness_A": 23.0, "surface_cell": {"a": 6.38, "b": 6.67, "gamma": 90.0}}}, "values": {"mean_surface_energy_J_per_m2": 0.31, "ionisation_energy_eV": [5.54, 5.48], "electron_affinity_eV": [5.2, 5.14], "ionisation_energy_hse06_eV": [5.98, 5.85], "electron_affinity_hse06_eV": [4.92, 4.78], "work_function_eV": [5.58, 5.52], "mean_tensile_surface_stress_averaged_over_directions_N_per_m": 0.6, "outer_atoms_move_out_from_slab_middle_A": [{"Se": {"least": -0.23, "greatest": 0.35}, "Cu": {"least": -0.88, "greatest": -0.65}}, {"Cu": -0.62, "P": 0.04, "Se": {"least": 0.06, "greatest": 0.2}}]}, "ground_state": {"method": "r²SCAN", "program": "dft", "energy_above_hull_meV_per_atom": 0, "magnetic_order": "none"}, "notes_on_the_results": {"notes": ["Relaxing forms new Cu–Cu bonds of 2.66 Å.", "It moves Cu atoms by up to 1.2 Å, so the values are of a face that has rearranged, and may no longer end as it was cut.", "The slab has no gap, because its faces have states of their own or charge passes between them. Moments or a larger reconstruction could open a gap and lower the energy.", "HSE06 was run on a mesh that is coarse for a slab with no gap, so its band edges are less sure.", "Another cut of this face gives 0.37 J/m²."]}, "run_times": {"this_property": ["The learned potential PET-OMat, first guess at the structure, which DFT may not use (16 atoms): 9 s on 4 vCPUs (AMD EPYC).", "The learned potential PET-OMat, screening and relaxations of candidate slabs, 3 runs (at most 128 atoms): from 55 s (1 face) to 7.1 min (13 faces) on 16 vCPUs (AMD EPYC), summing to 8.9 min.", "r²SCAN relaxation in a fixed cell, 9 runs (cell with vacuum): from 36 s (32 atoms, 12 k-points, 6 steps) to 4.7 min (48 atoms, 36 k-points, 8 steps) on 16 vCPUs, summing to 15 min.", "r²SCAN single point, 13 runs: from 21 s (32 atoms, 12 k-points, cell with vacuum) to 3.5 min (48 atoms, 81 k-points, cell with vacuum) on 16 vCPUs, summing to 18 min.", "r²SCAN single point, 5 runs: from 31 s (16 atoms, 5×5×5 k-mesh) to 76 s (16 atoms, 120 k-points) on 4 vCPUs, summing to 3.8 min.", "r²SCAN single point with band energies, 3 runs (cell with vacuum): from 90 s (48 atoms, 25 k-points, bands at 16 k-points) to 2.0 min (64 atoms, 15 k-points, bands at 14 k-points) on 16 vCPUs (AMD EPYC), summing to 5.3 min.", "r²SCAN single point with band energies, 2 runs (16 atoms, bands at 1 k-point): 20 s (54 k-points) and 22 s (64 k-points) on 4 vCPUs (AMD EPYC).", "HSE06 single point with band energies (16 atoms, 54 k-points, bands at 3 k-points): 78 s on 16 vCPUs (AMD EPYC).", "HSE06 single point (48 atoms, 6 k-points, cell with vacuum): 28 min on 32 vCPUs (AMD EPYC).", "HSE06 single point, 3 runs (32 atoms, cell with vacuum): from 12 min (9 k-points) to 31 min (12 k-points) on 16 vCPUs (AMD EPYC), summing to 59 min.", "Together these used 44 vCPU-hours.", "These runs were for 4 cuts of its faces together."]}}